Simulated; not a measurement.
{"formula": "C8H4F3N", "space_group": "P2_1/c", "property": "point defect", "of": {"defect": "O on F's site", "site": ["F", "4e", 0.4404, 0.5131, 0.3572]}, "method": {"name": "r²SCAN+rVV10 supercell at one k-point, searched from several starting structures in PBEsol, corrected for its size, and set against HSE06's band edges", "program": "VASP 6.6.1, with our DFT code for the band edges and the permittivity, and pydefect 0.10.1 for the correction", "known_error": "Twenty-four acceptors' levels were 0.26 eV from measured ones on average, and mostly too deep; formation energies were 0.5 eV off for Schottky and Frenkel pairs, nearly all in halides, and a like calculation of neutral oxygen vacancies was 0.8 eV off."}, "notes": ["The remaining notes are on the crystal's structure and ground state.", "In a crystal of molecules, the gap in r²SCAN+rVV10 was typically 35 to 45% narrower than by G₀W₀ in our tests."], "caution": "Some of these results are doubtful; see the notes after them.", "values": {"host_band_gap_eV": 4.77, "stable_charges": [1, 0, -1], "transition_levels": [{"charges": "+1/0", "above_valence_band_eV": 0.2, "below_conduction_band_eV": 4.57}, {"charges": "0/-1", "above_valence_band_eV": 1.85, "below_conduction_band_eV": 2.92}], "formation_energy_with_fermi_level_at_valence_band_top_eV": {"+1": 1.92, "0": 2.12, "-1": 3.98}, "formation_energy_with_fermi_level_in_mid_gap_eV": 1.59, "growth_for_these_energies": {"chemical_potentials_from_elements_at_0_K_eV": {"O": -2.08, "F": -2.54}, "in_equilibrium_with": ["the phases into which the crystal would decompose, in its place", "elemental C", "solid CF₄ from the Materials Project", "solid CO₂ from the Materials Project"]}, "unpaired_electrons": {"+1": 0, "0": 1, "-1": 0}, "capture_of_a_carrier": {"charge_before": 0, "captures": "electron", "zero_phonon_line_eV": 2.92, "relaxation_energy_eV": 0.83, "mean_phonon_energy_meV": null, "huang_rhys_factor": null, "classical_barrier_to_nonradiative_capture_eV": null, "emission_peak_if_radiative_eV": 2.08, "emission_width_at_300_K_eV": 0.65}}, "structure": {"cell": {"a": 7.926, "b": 5.893, "c": 15.403, "beta": 109.05}, "sites": [["C", "4e", 0.1589, 0.2392, 0.071], ["C", "4e", 0.1654, 0.1869, 0.4162], ["C", "4e", 0.2034, 0.1166, 0.5075], ["C", "4e", 0.2115, 0.0487, 0.3549], ["C", "4e", 0.2838, 0.5937, 0.037], ["C", "4e", 0.2931, 0.6593, 0.8847], ["C", "4e", 0.3274, 0.7315, 0.9747], ["C", "4e", 0.3415, 0.6936, 0.317], ["H", "4e", 0.0982, 0.1528, 0.894], ["H", "4e", 0.1837, 0.1012, 0.2842], ["H", "4e", 0.3106, 0.6482, 0.1074], ["H", "4e", 0.3877, 0.6049, 0.4966], ["N", "4e", 0.1241, 0.1209, 0.1226], ["F", "4e", 0.1957, 0.6113, 0.2517], ["F", "4e", 0.4359, 0.6915, 0.7728], ["F", "4e", 0.4404, 0.5131, 0.3572]], "relaxed_in": "r²SCAN+rVV10", "starting_structure": "a measured one from the Crystallography Open Database"}, "ground_state": {"method": "r²SCAN+rVV10", "program": "our DFT code", "energy_above_hull_meV_per_atom": 314, "magnetic_order": "none"}, "notes_on_the_results": {"notes": ["Charges from +1 to −1 were calculated, in a supercell of 128 atoms whose images lie 9.9 Å apart. There, at one mean-value k-point, away from Γ, VASP relaxed twelve defect structures with PBEsol, and then, with r²SCAN+rVV10, the best at each charge that the defect held. A relaxation stops, often at its first step in the second functional, once it is predicted to gain under 4 meV more in the first or 8 meV in the second, and that gain is counted. One that runs out of steps may have up to 50 meV left. The size correction (after Kumagai and Oba) uses a static permittivity of 2.7 to 3.2 by axis. Of three sites it is on the one that is lowest at a charge of −1, by 0.00 and 0.03 eV in PBEsol. Its other charges were started only there, and on another site its levels may differ.", "Aligned by the mean electrostatic potential, HSE06's valence-band top lies 0.36 eV below r²SCAN+rVV10's, and its conduction-band bottom 0.41 eV above r²SCAN+rVV10's, whose gap is 4.00 eV with the supercell's settings. Unless it is said below, a deep level stays put while those edges move, so its depth changes by that edge's shift.", "At a charge of −1, it has 1 C at 1.24 Å, where F had 1 C at 1.35 Å. At a charge of 0, with one unpaired electron and 55% of the atoms' spin on one O, it has 1 C at 1.30 Å, where F had 1 C at 1.35 Å, and lies 2.0 Å off the site, and 2 F atoms have moved 1.9 to 2.0 Å off their sites. At a charge of +1, it has 2 C at 1.31 to 1.50 Å, where F had 1 C at 1.35 Å, and lies 1.9 Å off the site, and 2 F atoms have moved 1.6 to 2.2 Å off their sites.", "By these energies the crystal can't form from F₂, H₂ and N₂ at 1000 K and 1 bar (−1.09 eV for F, −0.71 eV for H and −1.03 eV for N), so, of the growths that its competing phases allow, the one that needs the least of those gases is taken, whether or not it is the best. These energies put the crystal 313 meV per atom above its competing phases of other formulas, so it is taken as level with them, which narrows the chemical potentials' range or fixes them.", "At a charge of 0 the defect can capture an electron from the conduction-band bottom, which frees 2.92 eV. The atoms then rearrange, by 15.4 amu^½ Å in mass-weighted distance, and give 0.83 eV to phonons, so the emission peaks at 2.08 eV. Of that relaxation, 0.10 eV is the correction for the cell's size, mostly for the ions' polarisation beyond it. The motion and its forces are only those within the cell. An atom moves by 1.5 Å or more, so that distance is too long if a like site lies nearer. By the forces that set off that motion, the phonons' mean energy is 84 meV, and so the Huang–Rhys factor is 10.0. That makes the band 0.62 eV wide at half its height in the cold, and 0.65 eV at 300 K. The two states' parabolas cross 1.3 eV up, which is the classical barrier to capture without light. Any error in HSE06's gap passes into these energies. One pair of parabolas doesn't describe so long a move, so the phonons' energy, the Huang–Rhys factor and the barrier can't be trusted. The electron is taken from its band's edge, though by this method it first traps itself in this crystal, by 0.37 eV, which would lower the zero-phonon line by as much. In our tests in GaN, this method's emission peaks were 0.15 to 0.9 eV too low.", "With the Fermi level less than 0.79 eV below the conduction-band bottom its energy is below zero, so it would form until it had pushed the Fermi level back. No growth is in equilibrium with so unstable a crystal. Its own atoms' chemical potentials are on average 0.31 eV higher than those that are used, and one element's may be many times that, which would shift the formation energies, but not the levels.", "The level (+1/0) lies inside r²SCAN's own valence band, and would leave the gap if it moved with that edge to HSE06's. At a charge of 0 it has moved so far that it is really an interstitial beside a vacancy. Only the nearest neighbours are listed, so longer bonds may be left out. HSE06 often makes so wide a gap too narrow, by a few tenths of an eV or, in the widest, by over 2 eV, so levels may lie further from one edge or both than is given, and one just inside the true gap may be missed. The edges' error also passes into the formation energies of charged states, and of those with a shallow or localised carrier.", "The remaining notes are on the crystal's structure and ground state.", "Its volume ends 7% smaller than in the measured structure from which it began. The calculation leaves out thermal and zero-point expansion."]}, "run_times": {"this_property": ["Our DFT code, r²SCAN single point, 2 runs (64 atoms): 9 s (18 k-points) and 19 s (60 k-points) on 16 vCPUs (AMD EPYC).", "Our DFT code, r²SCAN single point with band energies, 4 runs (64 atoms): from 13 s (32 k-points, bands at 4 k-points) to 37 s (18 k-points, bands at 89 k-points) on 16 vCPUs (AMD EPYC), summing to 1.7 min.", "Our DFT code, HSE06 single point with band energies (64 atoms, 8 k-points, bands at 2 k-points): 3.9 min on 16 vCPUs (AMD EPYC).", "Our DFT code, r²SCAN DFPT Γ-point phonons, permittivity and Born charges with their ground state (64 atoms, 18 k-points, further k-points of its own for the field's response): 2.9 min on 16 vCPUs (AMD EPYC).", "pydefect, finite-size charge corrections, 14 runs: 2 to 4 s each on 4 vCPUs, summing to 35 s.", "Its runs, timed or not, include those on the perfect crystal, and any on an element, but not those behind its hull of competing phases."]}}